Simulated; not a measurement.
{"formula": "CsNaCoBr4", "space_group": "P2_1/m", "property": "orbital make-up of the electronic states", "method": {"name": "r²SCAN+U+rVV10 (U = 2.3 eV on Co), with Löwdin's projections of the states", "program": "our DFT code", "known_error": "In our tests on eleven compounds of Cr to Ni, VASP's U, which acts on other orbitals than our DFT code's, gave the d states 1 to 9 points more of the valence edge, in one made the lowest empty state another band's, and moved the d states' centre up by up to 0.4 eV and the anion's p down by up to 0.6 in the five where those were compared, while another choice of orbitals often changes a share by 10 to 60% of itself."}, "notes": ["Our DFT code projects the states on free atoms' orbitals, made orthogonal by Löwdin's method, and our own script averages over energy, so counts and shares are approximate.", "A shell's centre is the mean energy of the middle 80% of its filled states, over all its element's atoms, and its marks are the means around their 10% and 90% points. Its count includes its share of the bonds, so a formally empty shell has one too.", "Energies are from the valence-band top, and states are counted down to −12 eV, or −17 for Cs 5p and Br 4p. A shell may have gaps between its marks, so its centre is a mean and needn't be a level. Weight in a distant band can pull a mark far out, and the centre too.", "The U lowers the filled states of the shell that it acts on and raises the empty ones, so these figures depend on its size.", "The shares of the highest filled and the lowest empty state are means over any states that are degenerate with them. Those within 0.3 eV can differ, since a flatter band nearby can outweigh that state.", "The rest of the states lies in shells that aren't named, such as most elements' outer s, or in no orbital, as between the atoms. Most metals' empty p shells aren't projected on, so their neighbours' counts and shares take in part of that weight.", "The empty d shell of Cs isn't projected on, so the other atoms' shares take in part of that weight.", "These states are calculated without spin–orbit coupling, which would split Br 4p and Cs 5p.", "The remaining notes are on the crystal's structure and ground state.", "In our tests on five chlorides and bromides, the gap in r²SCAN with a U was up to 1.5 eV too narrow.", "r²SCAN+U+rVV10 can choose the wrong magnetic order, or give one to a crystal that really has none."], "caution": "The crystal's structure or ground state is in some doubt; see the notes after the results.", "structure": {"cell": {"a": 6.792, "b": 7.395, "c": 9.618, "beta": 109.51}, "sites": [["Cs", "2e", 0.2498, 0.25, 0.4368], ["Na", "2e", 0.2835, 0.25, 0.9511], ["Co", "2e", 0.7063, 0.25, 0.8232], ["Br", "2e", 0.8801, 0.25, 0.6409], ["Br", "2e", 0.9483, 0.25, 0.0687], ["Br", "4f", 0.4713, -0.0047, 0.7854]], "relaxed_in": "r²SCAN+U+rVV10 (U = 2.3 eV on Co)", "starting_structure": "a calculated one from the Alexandria database"}, "values": {"filled_shells": {"Cs 5p": {"electrons_per_atom": 6.0, "centre_eV": -6.81, "lower_mark_eV": -6.9, "upper_mark_eV": -6.7}, "Co 3d": {"electrons_per_atom": 7.3, "centre_eV": -3.02, "lower_mark_eV": -4.5, "upper_mark_eV": -0.5}, "Br 4p": {"electrons_per_atom": 5.6, "centre_eV": -1.34, "lower_mark_eV": -2.9, "upper_mark_eV": -0.3}}, "shares_within_0.3_eV_of_the_valence_band_top_percent": {"Br 4p": 76, "Co 3d": 23, "the rest": 1}, "shares_within_0.3_eV_of_the_conduction_band_bottom_percent": {"Co 3d": 84, "Br 4p": 11, "the rest": 5}, "shares_of_the_highest_filled_state_percent": {"Br 4p": 83, "Co 3d": 16, "the rest": 1}, "shares_of_the_lowest_empty_state_percent": {"Co 3d": 83, "Br 4p": 10, "the rest": 8}}, "ground_state": {"method": "r²SCAN+U+rVV10", "program": "our DFT code", "energy_above_hull_meV_per_atom": 36, "magnetic_order": "antiferromagnetic"}, "notes_on_the_results": {"notes": ["The highest energy at which Cs 5p holds most of the states is −6.71 eV, and the next band begins 2.15 eV above that.", "The remaining notes are on the crystal's structure and ground state.", "The electrons with a U may settle in several states, and this is the lowest that a search found in this cell."]}, "run_times": {"this_property": ["Our DFT code, r²SCAN+U+rVV10 single point with density of states (28 atoms, 3×3×3 k-mesh, 6×6×6 k-mesh for the density of states, spin-polarised): 10 min on 16 vCPUs (Intel Xeon)."]}}